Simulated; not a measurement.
{"formula": "CuAmF6", "space_group": "Fm-3m", "property": "relaxed structure and formation energy", "method": {"name": "r²SCAN", "program": "dft", "known_error": "On compounds of Pa to Cm in our tests, with or without rVV10, it missed over 50 measured formation enthalpies by 0.07 to 0.08 eV per atom and 147 volumes by 2.2% on average."}, "notes": ["DFT took every step of the relaxation. No distortion of lower symmetry was looked for, except any that an order of spins or orbitals brings, so the crystal may be unstable against one.", "The values with spin–orbit coupling rest on a further run, with no atom moved and the spins started along c. All the others leave it out. With Pa to Cm we haven't tested the coupling's effect on the formation energy against measurement, and it can differ much between functionals and between programs.", "The hull is built from a list of measured and predicted phases of these elements, in the same method. Most of those were relaxed by a learned potential and then loosely by DFT, which in a few left the potential's cell as it was.", "In our tests the cohesive energies of 22 transition metals missed by 0.4 eV per atom on average, and a compound carries its elements' errors in proportion.", "In our tests the cohesive energies of Th to Cm missed by up to 1 eV per atom.", "The density takes Am's mass number as 243.", "The formation energy is relative to fcc Cu, distorted double hcp Am (antiferromagnetic in r²SCAN, unlike the real metal) and F₂ molecules.", "Nearly all the compounds of Am from which the hull is built are copies of like elements' compounds, so a missing competing phase is likelier than usual.", "A partly filled 5f shell has several states in r²SCAN, and a calculation can end in one that is up to 0.1 eV per atom above the lowest, with another gap and another ranking of the magnetic orders. In our tests against measurement, r²SCAN bound trivalent americium too weakly, by about 0.8 eV for each Am atom, and tetravalent by 0.4. So it can make americium divalent where it really isn't.", "The moments on americium are the spins alone, without the orbital moment. In trivalent americium, the usual kind, the orbital moment cancels the spin, so americium may really have no moment.", "Americium has no stable isotope, so this crystal is radioactive.", "r²SCAN can choose the wrong magnetic order, or give one to a crystal that really has none."], "caution": "Some of these results are doubtful; see the notes after them.", "values": {"formation_energy_eV_per_atom": -2.863, "energy_above_hull_meV_per_atom": 17, "cohesive_energy_eV_per_atom": 4.3, "band_gap_eV": 0.43, "gap_is_direct": false, "least_direct_gap_eV": 0.65, "density_g_per_cm3": 4.93, "volume_Å3_per_atom": 17.71, "magnetic_order": "ferrimagnetic", "kind_of_order_is_decided_in_this_method": true, "net_moment_μB_per_formula_unit": 4.0, "formation_energy_with_spin_orbit_eV_per_atom": -2.913, "band_gap_with_spin_orbit_eV": 0.52, "dimensions_of_bonding": 3, "is_polar": false, "nearest_neighbours_Å": {"Cu–F": 1.97, "Am–F": 2.16}, "neighbours": {"Cu": "6 F at 1.97 Å [CuF₆ octahedron]", "Am": "6 F at 2.16 Å [AmF₆ octahedron]", "F": "1 Cu at 1.97 Å and 1 Am at 2.16 Å"}, "lowest_mixture_of_other_formulas": [{"formula": "AmF4", "space_group": "C2/c", "share_of_atoms": 0.625, "formation_energy_eV_per_atom": -3.508, "structure_is_by_analogy": true}, {"formula": "CuF2", "space_group": "P2_1/c", "share_of_atoms": 0.375, "formation_energy_eV_per_atom": -1.833, "structure_is_from": "the Materials Project"}], "energy_above_that_mixture_meV_per_atom": 17}, "structure": {"cell": {"a": 8.276}, "sites": [["Cu", "4a", 0, 0, 0], ["Am", "4b", 0.5, 0.5, 0.5], ["F", "24e", 0.2385, 0, 0]], "relaxed_in": "r²SCAN", "before_relaxation": {"source": "a guess, made by putting other elements into another crystal's structure, with its cell estimated from like compounds, by learned potentials and a fit to DFT's volumes", "space_group": "Fm-3m", "cell": {"a": 8.266}, "sites": [["Cu", "4a", 0, 0, 0], ["Am", "4b", 0.5, 0.5, 0.5], ["F", "24e", 0.239, 0, 0]]}}, "notes_on_the_results": {"notes": ["Through its 6 F, Cu shares corners with 6 Am. Through its 6 F, Am shares corners with 6 Cu.", "Another structure of this formula, one built by analogy with a form of CuPuF₆, in space group R-3, lies 6 meV per atom below the crystal. That structure has a formation energy of −2.869 eV per atom and 15.1 Å³ per atom, and is listed with 8 atoms in its primitive cell. On its own mesh of k-points, that structure's gap is 0.5 eV in r²SCAN (a full calculation may find another magnetic order, and a gap that differs by about 1 eV).", "The relaxed crystal is itself among the listed phases, one built by analogy with a form of CeCuF₆.", "A distortion to a lower symmetry strains the crystal by up to 0.9% and shifts atoms by up to 0.08 Å, which is averaged out in the structure that is given. Before that averaging, Cu has 6 F (2 at 1.87 and 4 at 2.02 Å); Am has 6 F (4 at 2.13 and 2 at 2.23 Å).", "The band gap is indirect, from W to a point near k = (0.51, 0.51, 0). Both edges of the gap belong to the majority spin. The least direct gap within one spin lies at a point near k = (0.51, 0.51, 0). r²SCAN puts the filled 5f levels of americium too high and the empty ones too low, so the real gap may be much wider than r²SCAN's, as it was by 1.5 to 2 eV in our tests of three dioxides. Here k is in the reciprocal axes of the conventional cell.", "Spin–orbit coupling changes the gap by at most a third, and on average narrows the direct gaps by under a third of the least one, so the bands are taken not to be inverted by it."]}, "run_times": {"relaxation_and_ground_state": ["r²SCAN single point, 10 runs (spin-polarised): from 13 s (8 atoms, 4×4×4 k-mesh) to 1.8 min (16 atoms, 108 k-points, light settings) on 4 vCPUs (Intel Xeon), summing to 7.9 min.", "r²SCAN single point, 6 runs (spin-polarised): from 41 s (32 atoms, 64 k-points, light settings) to 1.8 min (32 atoms, 54 k-points, light settings) on 16 vCPUs (Intel Xeon), summing to 7.2 min.", "r²SCAN relaxation, 6 runs (spin-polarised): from 30 s (8 atoms, 7×7×7 k-mesh, 6 steps) to 18 min (16 atoms, 150 k-points, 12 steps) on 16 vCPUs (Intel Xeon), summing to 30 min.", "r²SCAN single point with band energies (8 atoms, 7×7×7 k-mesh, bands at 97 k-points, spin-polarised): 36 s on 16 vCPUs (Intel Xeon).", "r²SCAN single point with band energies, 3 runs (8 atoms, spin-polarised): from 51 s (75 k-points, bands at 17 k-points) to 92 s (7×7×7 k-mesh, bands at 23 k-points) on 4 vCPUs (Intel Xeon), summing to 3.7 min.", "r²SCAN+SOC single point with band energies (8 atoms, 75 k-points, bands at 17 k-points): 2.5 min on 4 vCPUs (Intel Xeon).", "r²SCAN+SOC single point with band energies (8 atoms, 75 k-points, with a search for the band edges over many further k-points): 67 s on 16 vCPUs (Intel Xeon).", "Together these used 11 vCPU-hours."]}}